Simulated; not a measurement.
{"material": "A free film of monoclinic (P2₁/c) ZrO2 with (100) faces, 6 layers of cations thick, at its crystal's own lattice, with 1 × (HCl taken up) on each face of the cell", "series": ["A free film of monoclinic (P2₁/c) ZrO2 with (100) faces, 6 layers of cations thick, at its crystal's own lattice, with both faces ended alike. What changes is the ending.", "A free film of ZrO2 with faces that come from the fluorite cube's {100}, 6 layers of cations thick, at its crystal's own lattice, with 1 × (HCl taken up) on each face of the cell. What changes is the phase and its face.", "A free film of a compound in the phase monoclinic (P2₁/c) with (100) faces, 6 layers of cations thick, at its crystal's own lattice, with 1 × (HCl taken up) on each face of the cell. What changes is the compound.", "A free film of monoclinic (P2₁/c) ZrO2 with (100) faces, 6 layers of cations thick, at its crystal's own lattice, with n × (HCl taken up) on each face of the cell. What changes is the number n."], "method": "Plane-wave PAW DFT in VASP 6.6.1, with static nuclei and a 600 eV cutoff, on a neutral periodic film of Zr12O24H2Cl2 with 14 Å of vacuum and a dipole correction. It was cut from the crystal's r²SCAN+rVV10 structure (indexed on a cell of 5.130, 5.234 and 5.291 Å at 90.0°, 99.1° and 90.0°), with a face of 5.234 × 5.291 Å at 90.0°. Energies are on a 2×2 k-mesh that is shifted off Γ. Levels are on a 2×2 one with Γ, which can miss a band's edge, and so are HSE06's energies, as differences from r²SCAN+rVV10's. One-shot HSE06 is HSE06's energy and levels on r²SCAN+rVV10's orbitals, without self-consistency. There is no vibrational energy, substrate or electrode. The learned potential PET-MAD, with an electrostatic term of ours, relaxed 423 arrangements of a face on 1 cut of the crystal, with the inside held, and then 48 whole films. It also relaxed 2 starts made from the forms that like films take at another thickness or strain, in a smaller cell or in a like compound. With steps from PET-MAD, r²SCAN+rVV10 relaxed 4 structures, and this is the lowest that keeps the phase. The others ended +0.02, +0.03 and +0.03 eV from it. No larger cell was searched, and no other phase unless this film or a like one fell into it. Every atom was free, with no symmetry. The other functionals' values are single points on that structure and on its crystal's. By our own marks, a film keeps its phase if at most a twentieth of its middle layers' bonds break, as few are new, and as vectors they lie within 0.42 Å of the crystal's on average. A bond that moves by over 1.2 Å counts as broken.", "known_errors": ["We have no measured energy for this sort of ending.", "The crystals' ionisation energies in HSE06, one-shot or self-consistent, against 9 from photoemission on oxides and GaN: 7% off on average (our mark is 10%), and 3 are too large in size; the changes between them are 71% off (mark 50%), and 24 of 27 go the right way. This missed our marks.", "A search with twice the effort, from another seed, found a lower form, by over 0.02 J/m², in 3 of 34 films with an ending or moved ions that keep their phase. The largest gain was 0.09 J/m², or 8% of their mean surface energy.", "The records give the forms so found, but a film with no such start may have missed as much.", "With hydrogen on the faces, the levels depend on which of several nearly tied arrangements is lowest. In 33 of our first 94 watered films with several forms, those within 0.1 eV of each other differed by over 0.5 eV in the vacuum's step, and by up to 1.9 eV, or 30% of an ionisation energy.", "In PBEsol, Quantum ESPRESSO's energies for each area differ from VASP's by 1.1% on average, in 82 of our bare films.", "On average over the 319 of our bare ZrO2 films that had both, one-shot HSE06 differs from self-consistent HSE06 by 0.2% in the energy for each area, +0.05 eV (+0.6%) in the ionisation energy and +0.12 eV (+2.4%) in the gap."], "thickness_at_the_crystal's_density_nm": 1.52, "r²SCAN+rVV10_phase": "Of the 40 bonds that its middle has as cut, it has broken 0, and it has made 0 new. As vectors they lie 0.02 Å from the crystal's. The coordination there is 6.7. So it keeps its phase.", "energies": {"about": "The film's energy over that of its crystal and the gases, for the area of its two faces, so it's their mean. The cell takes up 2 HCl, as free molecules at 0 K.", "surface_energy_J_per_m2": {"r²SCAN+rVV10": 0.752, "r²SCAN": 0.637, "PBEsol": 0.563, "LDA": 0.572, "one-shot HSE06": 0.602, "HSE06": 0.599, "spread_as_percent_of_the_main_value": 25}, "the_compound's_usual_phase": "monoclinic (P2₁/c)", "the_film's_energy_over_that_phase's_crystal_and_the_gases_meV_per_cation": {"r²SCAN+rVV10": 216.7, "r²SCAN": 183.6, "PBEsol": 162.1, "LDA": 164.7, "one-shot HSE06": 173.4, "HSE06": 172.5}, "coverage": "3.61 × (HCl taken up) per nm²", "energy_of_the_change_from_the_bare_film_eV": {"for": "each (HCl taken up)", "r²SCAN+rVV10": -2.072, "r²SCAN": -1.891, "PBEsol": -1.788, "LDA": -2.154, "one-shot HSE06": -1.771, "HSE06": -1.773, "methods_agree_on_the_sign": "yes"}}, "r²SCAN+rVV10_stress": {"about": "The film's stress beyond its crystal's, as the mean of its two faces. It's positive where a face would shrink, and x is along the cell's first axis.", "surface_stress_N_per_m": {"xx": -0.35, "yy": -0.78, "xy": -0.2}}, "levels_eV": {"the_top's_vacuum_over_the_bottom's": {"r²SCAN+rVV10": 0.0, "r²SCAN": 0.0, "PBEsol": 0.0, "LDA": 0.0, "HSE06": 0.0}, "about_the_edges": "Against the vacuum beside each face. The film's own edges are its last filled and first empty levels, wherever in the film they lie. The crystal's edges are those of the bulk, placed by the mean potential at the middle layers' cations, so they leave out surface states and confinement.", "the_film's_own_edges": {"r²SCAN+rVV10": {"top": {"ionisation_energy": 8.31, "electron_affinity": 4.44}, "bottom": {"ionisation_energy": 8.3, "electron_affinity": 4.44}, "gap": 3.86}, "one-shot HSE06": {"top": {"ionisation_energy": 9.02, "electron_affinity": 4.0}, "bottom": {"ionisation_energy": 9.01, "electron_affinity": 4.0}, "gap": 5.01}, "HSE06": {"top": {"ionisation_energy": 9.0, "electron_affinity": 4.14}, "bottom": {"ionisation_energy": 8.99, "electron_affinity": 4.14}, "gap": 4.86}}, "the_crystal's_edges": {"r²SCAN+rVV10": {"top": {"ionisation_energy": 8.69, "electron_affinity": 4.55}, "bottom": {"ionisation_energy": 8.69, "electron_affinity": 4.54}, "gap": 4.14}, "one-shot HSE06": {"top": {"ionisation_energy": 9.42, "electron_affinity": 4.11}, "bottom": {"ionisation_energy": 9.42, "electron_affinity": 4.11}, "gap": 5.32}, "HSE06": {"top": {"ionisation_energy": 9.48, "electron_affinity": 4.25}, "bottom": {"ionisation_energy": 9.47, "electron_affinity": 4.25}, "gap": 5.22}}, "change_in_the_crystal's_ionisation_energy_from_the_bare_film_as_the_faces'_mean": {"r²SCAN+rVV10": 0.91, "one-shot HSE06": 0.91, "HSE06": 0.95, "methods_agree_on_the_sign": "yes"}}, "r²SCAN+rVV10_structure": {"about": "Coordinations are Hoppe's effective ones, with their weighted bond lengths. An anion's charge is Bader's, with its hydrogens'. A face's anions are those down to 1.2 Å under its outer layer of cations.", "space_group_within_0.05_A": "P-1", "its_cut_leaves_two_like_faces": true, "the_crystal": {"coordination": 6.7, "bond_A": 2.143, "bader_charge_e": 2.67, "anions": ["4 O on 3 cations at 2.10 Å, -1.31 e", "4 O on 4 cations at 2.21 Å, -1.36 e"]}, "layers_of_cations_from_the_top": {"coordination": [5.9, 6.7, 6.7, 6.7, 6.7, 5.9], "bond_A": [2.151, 2.142, 2.143, 2.143, 2.142, 2.151], "bader_charge_e": [2.62, 2.67, 2.67, 2.67, 2.67, 2.62]}, "spacings_between_them_A": [2.267, 2.806, 2.262, 2.806, 2.267], "their_changes_from_the_crystal's_percent": [0.2, 0.2, 0.0, 0.1, 0.2], "each_face's_anions_and_any_foreign_ones_inside": {"top": ["1 Cl on 1 cation at 2.48 Å, -0.67 e", "1 O on 2 cations at 1.95 Å, -1.18 e", "2 O on 4 cations at 2.22 Å, -1.38 e", "1 OH on 2 cations at 2.10 Å, -0.66 e"], "bottom": ["1 Cl on 1 cation at 2.48 Å, -0.67 e", "1 O on 2 cations at 1.95 Å, -1.18 e", "2 O on 4 cations at 2.22 Å, -1.38 e", "1 OH on 2 cations at 2.10 Å, -0.66 e"]}, "cell_A": [[5.234, 0.0, 0.0], [0.0, 5.291, 0.0], [0.0, 0.0, 30.7]], "fractional_positions": {"Cl": "0.2874 0.2762 0.7722; 0.7212 0.0371 0.2278", "H": "0.9331 0.1293 0.7597; 0.0744 0.1869 0.2402", "O": "0.8248 0.0476 0.7378; 0.7377 0.5462 0.7355; 0.2522 0.5149 0.6745; 0.2625 0.0141 0.6742; 0.7453 0.9912 0.6574; 0.7614 0.4929 0.6536; 0.1596 0.9060 0.5947; 0.3428 0.4092 0.5945; 0.8448 0.2542 0.5704; 0.6597 0.7581 0.5701; 0.2620 0.1711 0.5087; 0.2453 0.6715 0.5084; 0.7622 0.6471 0.4914; 0.7454 0.1475 0.4912; 0.3473 0.5604 0.4297; 0.1626 0.0642 0.4294; 0.6645 0.9087 0.4054; 0.8473 0.4118 0.4051; 0.2457 0.8249 0.3462; 0.2618 0.3266 0.3425; 0.7447 0.3031 0.3256; 0.7548 0.8022 0.3254; 0.2697 0.7705 0.2643; 0.1826 0.2691 0.2621", "Zr": "0.5556 0.2695 0.7057; 0.9546 0.7466 0.6984; 0.0503 0.2449 0.6283; 0.4611 0.7507 0.6280; 0.5462 0.4150 0.5370; 0.9607 0.9151 0.5366; 0.0467 0.4035 0.4633; 0.4612 0.9037 0.4629; 0.5459 0.5668 0.3718; 0.9567 0.0730 0.3716; 0.0523 0.5708 0.3014; 0.4517 0.0471 0.2942"}}, "run_times": ["a crystal's r²SCAN+rVV10 relaxation in VASP, with steps from PET-MAD (12 atoms): 274 s on 16 vCPUs (AMD EPYC).", "a search of the faces with the learned potential PET-MAD, 5 runs (36 to 40 atoms): 123 to 289 s each on 16 vCPUs (AMD EPYC, Intel Xeon).", "a film's r²SCAN+rVV10 relaxation in VASP, with steps from PET-MAD, 6 runs (36 to 40 atoms): 419 to 1,826 s each on 16 vCPUs (AMD EPYC, Intel Xeon).", "relaxations with the learned potential PET-MAD, 4 runs (36 to 40 atoms): 17 to 32 s each on 8 vCPUs (AMD EPYC, Intel Xeon).", "a film's single points in VASP, in r²SCAN+rVV10, r²SCAN, PBEsol and the LDA, with Bader's charges by critic2, 2 runs (36 to 40 atoms): 542 to 609 s each on 16 vCPUs (AMD EPYC, Intel Xeon).", "a film's one-shot HSE06 single point in VASP, after one in r²SCAN+rVV10, 2 runs (36 to 40 atoms): 437 to 559 s each on 16 vCPUs (AMD EPYC, Intel Xeon).", "a film's HSE06 single point in VASP, after one in r²SCAN+rVV10, 2 runs (36 to 40 atoms): 2,640 to 2,737 s each on 32 vCPUs (AMD EPYC).", "a crystal's single points in VASP, in r²SCAN+rVV10, r²SCAN, PBEsol and the LDA, with Bader's charges by critic2 (12 atoms): 187 s on 8 vCPUs (AMD EPYC).", "a crystal's one-shot HSE06 single point in VASP, after one in r²SCAN+rVV10, 2 runs (12 atoms): 177 to 197 s each on 8 vCPUs (AMD EPYC).", "a crystal's HSE06 single point in VASP, after one in r²SCAN+rVV10 (12 atoms): 854 s on 16 vCPUs (AMD EPYC).", "a crystal's single points in VASP, in r²SCAN+rVV10, r²SCAN, PBEsol and the LDA, with Bader's charges by critic2 (12 atoms): 179 s on 16 vCPUs (AMD EPYC).", "a crystal's HSE06 single point in VASP, after one in r²SCAN+rVV10 (12 atoms): 1,148 s on 32 vCPUs (AMD EPYC).", "a molecule's r²SCAN+rVV10 relaxation in VASP, and its single points in the other functionals (2 atoms): 239 s on 16 vCPUs (AMD EPYC)."]}